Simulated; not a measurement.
{"series": "A molecule breaks one of a surface atom's bonds (the etchant: F₂; the proton's relay: none; the surface: Si₀.₅Ge₀.₅(100)-(2×1), with one H on each dimer atom; the site: 5; the atom's end groups: H; the atom's bonds to the solid: 3; the kind of bond: one to the solid)", "what_changes": "the bond", "about": "These values are gathered from the members' own records, and the series may have further members that aren't given here. A pair of members is compared in the methods that have both. The methods disagree on it if two put it in opposite orders, each by more than any stated margin, and it's otherwise too close to tell if one is within that margin. Signs are counted likewise. A percentage is null where the mean size is within the margin. Agreement between methods doesn't show that they're right.", "quantities": [{"quantity": "the reaction energy, in eV", "methods_and_checks": ["Plane-wave PAW DFT on slabs in VASP 6.6.1, with no zero-point terms. A learned potential proposed the structures, r²SCAN+rVV10 converged them, and any other method is a single point on those. Where 17 saddles from the same search were set against experiments, mostly for small molecules on silicon and metals, r²SCAN+rVV10's energy from the gas was off by 0.38 eV on average (70% of their mean size), and too low in 16. Against seven measured activation energies of eliminations from silanes, halodisilanes and germanes in the gas, r²SCAN+rVV10 with zero-point terms was off by 0.18 eV on average (8%), and missed our mark on the changes between like reactions (0.28 eV off, or about 100% of their mean size). On those molecules ωB97M-V (7%) and CCSD(T) (5%) met our marks. The highest step of one atom's removal didn't predict the measured activation energies of eight whole etches of Si and SiO₂, and missed our mark. Three of those, all by halogens or their atoms, had a stage for which no path to a stable product was found, and the other five were off by 0.8 eV on average (about 80%). These checks, and any counts of repeated searches, are from calculations in our DFT code, another code. The quickest 26 of 28 steps that were searched afresh in both codes had the same sort of outcome, though in one a search found only a part of the path. Their r²SCAN+rVV10 barriers and other energies differed by a mean 0.018 eV (under 2%), and by at most 0.05 eV but for two reaction energies (0.13 and 0.28 eV), whose searches probably found different products. The other 2 weren't compared. RPBE has no dispersion term, so can put a state that dispersion binds, as it does a large adsorbed molecule, far too high. The methods' agreement is therefore also counted without it."], "members": [{"member": "to *Ge (a back bond)", "note": "Its own record lists a doubt. A search for the etchant's first reaction there has a record of its own.", "r²SCAN+rVV10": -5.48, "HSE06-D3(BJ)": -5.18, "rev-vdW-DF2": -5.28, "RPBE": -4.68}, {"member": "to *Si (a back bond)", "note": "Its own record lists a doubt. A search for the etchant's first reaction there has a record of its own.", "r²SCAN+rVV10": -6.18, "HSE06-D3(BJ)": -5.93, "rev-vdW-DF2": -5.92, "RPBE": -5.42}], "agreement": {"margin": 0.03, "all methods but RPBE": {"on_each_member's_sign": {"agree": 2, "disagree": 0}, "on_each_pair's_order": {"agree": 1, "disagree": 0}}, "all methods": {"on_each_member's_sign": {"agree": 2, "disagree": 0}, "on_each_pair's_order": {"agree": 1, "disagree": 0}}, "HSE06-D3(BJ) against r²SCAN+rVV10": {"on_each_member's_sign": {"agree": 2, "disagree": 0}, "on_each_pair's_order": {"agree": 1, "disagree": 0}, "mean_difference": 0.275, "mean_absolute_difference_as_percent_of_the_mean_size": 4.7, "mean_absolute_difference_in_changes_between_members_as_percent_of_their_mean_size": 7.1}, "rev-vdW-DF2 against r²SCAN+rVV10": {"on_each_member's_sign": {"agree": 2, "disagree": 0}, "on_each_pair's_order": {"agree": 1, "disagree": 0}, "mean_difference": 0.23, "mean_absolute_difference_as_percent_of_the_mean_size": 3.9, "mean_absolute_difference_in_changes_between_members_as_percent_of_their_mean_size": 8.6}, "RPBE against r²SCAN+rVV10": {"on_each_member's_sign": {"agree": 2, "disagree": 0}, "on_each_pair's_order": {"agree": 1, "disagree": 0}, "mean_difference": 0.78, "mean_absolute_difference_as_percent_of_the_mean_size": 13.4, "mean_absolute_difference_in_changes_between_members_as_percent_of_their_mean_size": 5.7}}}]}